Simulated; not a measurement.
{"material": "amorphous SiO₂/largely crystalline HfO₂ with an oxide layer of 75% Ge and 25% Ta", "family": "dipole layers between amorphous silica and largely crystalline hafnia", "design": {"dopant": "Ta", "codopant": "Ge", "share": 75}, "added_cations_1e14_per_cm2": {"Ge": 5.44, "Ta": 1.81}, "method": "Learned potentials made this structure. NEP89 quenched the two films, and PET-MAD relaxed them, and then, with every mass set to 25 u, melted the middle of the stack at 5000 K, held it at 3200 K for 4.5 ps, cooled it to 1400 K in 9 ps and then to 100 K, and relaxed it. r²SCAN at 500 eV (PAW, Γ point, dipole correction) then relaxed it for up to 12 steps, towards 0.12 eV/Å. Atoms tagged 0 stayed where the potentials put them, and those tagged 2 moved as one body. The undoped stacks' and crystalline oxides' values were calculated beforehand in the DFT code, with the same PAW files. A threshold shift is the vacuum step of a blank, which is the same stack with a layer of HfO₂, less this stack's.", "check_against_measurements": "This method missed its check: for six elements, differences between mean shifts were 0.32 V off, where 0.25 was allowed and predicting no change gives 0.44. That supports a large change's direction, and not its size. The other quantities are unchecked. No measured shift was compared for Ge.", "limits": "There is no silicon channel, gate metal or fixed charge, and the layer was put at the interface by hand. The potentials have no explicit long-range electrostatics. PET-MAD's energies favour large dipoles more than r²SCAN's do, so it probably exaggerates differences between layers. The slab's free faces can set its gap. The melt's height is fixed by an assumed volume for each oxide, which the added thickness mostly repeats.", "note": "This is one small glass. Its step scatters from glass to glass by 0.6 to 1.2 V, depending on the layer, so only the mean of many is a prediction. A state's shares are as the DFT code divides it among the atoms, and another division would give other shares.", "zero_of_the_shifts": "The blank only adds HfO₂ to HfO₂, which should shift nothing, yet its vacuum step lies 0.26 ± 0.05 V from that of the stack with no layer, for an unknown cause. So the zero of these shifts is unsure by about that much, and those from the blank were mostly more negative than the measured ones. This layer's mean shift is negative from the blank and positive from the stack with no layer, so the calculation doesn't show which way it moves a threshold.", "threshold_shift_of_all_cells_V": {"mean": -0.209, "standard_error": 0.072, "cells": 126, "mean_from_the_stack_with_no_layer": 0.06}, "r2SCAN": {"vacuum_step_hafnia_less_silica_eV": -1.807, "slab_gap_eV": 3.531, "highest_filled_state_shares": {"Si": 0.07, "O": 0.93, "Hf": 0.0, "Ge": 0.0, "Ta": 0.0}, "lowest_empty_state_shares": {"Si": 0.0, "O": 0.41, "Hf": 0.59, "Ge": 0.0, "Ta": 0.0}, "threshold_shift_V": 0.206, "largest_force_left_eV_per_angstrom": 0.096, "dopants": {"Ge": {"effective_coordination_number": 3.97, "oxygen_bond_angstrom": 1.751, "share_of_its_oxygens_on_Si": 0.27, "share_of_its_oxygens_on_Hf": 0.55}, "Ta": {"effective_coordination_number": 4.85, "oxygen_bond_angstrom": 1.931, "share_of_its_oxygens_on_Si": 0.0, "share_of_its_oxygens_on_Hf": 0.7}}, "Si_O_Si_bridges": 44, "oxygens_on_one_Si": 7, "O_O_bonds": 0}, "structure_from_the_learned_potentials": {"cell_angstrom": [10.5, 10.5, 29.0], "elements": "Si Si Si Si O Si O O O O O O O O Si O Si O O O O Si Si O Si O Si Si O Si O Si O O Si O O Si Si O Si O O O Si O Si O O O O O O O O Si O O O Si O O O O O O Si O O O Si O O O O Hf Hf Hf O O Hf O Hf O Hf O O Hf O O Hf Hf O O Hf Hf O O Hf Hf O O O O Hf O O Hf O Hf O O Hf O O O O O O O Hf O O O O Hf Hf O O O O O Hf Hf O O O O O O O O Hf Hf Ge Ge Ta O O O O Ge O O Ge O O O O O O O O Ge O Ta O O Ge", "tags": "1011010101001010100110011001000000101001000111001101111100101101010111101222222221111221111221211111112211122121212122121112112122111222121222221111111111111111111111111", "positions_angstrom": [[5.418, 9.193, 11.696], [0.029, 0.477, 6.137], [3.096, 2.227, 11.594], [1.283, 1.072, 9.75], [0.359, 4.674, 5.498], [9.356, 2.647, 10.975], [9.82, 3.483, 7.52], [6.836, 9.938, 11.633], [0.684, 6.24, 7.707], [2.643, 8.62, 15.374], [0.181, 1.954, 5.485], [3.672, 9.9, 7.789], [9.758, 7.612, 9.943], [10.15, 7.222, 5.508], [4.703, 2.706, 9.278], [7.643, 7.976, 5.586], [10.273, 6.316, 9.057], [6.54, 6.491, 7.385], [8.519, 3.264, 5.217], [2.387, 0.937, 10.911], [1.153, 7.85, 11.733], [5.299, 6.483, 8.396], [2.772, 0.63, 7.187], [5.318, 5.057, 12.495], [8.342, 10.281, 11.244], [7.267, 3.893, 7.439], [9.726, 9.904, 8.658], [4.921, 6.139, 11.343], [4.418, 3.445, 7.888], [9.18, 8.419, 6.013], [9.658, 9.838, 5.337], [4.358, 3.107, 6.318], [4.987, 6.878, 5.306], [2.139, 1.494, 8.416], [9.845, 5.084, 13.096], [1.559, 10.446, 6.345], [4.825, 9.588, 13.158], [0.732, 6.16, 6.077], [6.57, 6.749, 5.796], [5.201, 8.047, 8.801], [3.713, 6.039, 5.969], [9.44, 8.628, 7.632], [3.912, 6.239, 7.573], [5.734, 1.61, 9.443], [3.928, 8.972, 9.134], [5.602, 7.574, 11.662], [8.556, 4.02, 8.394], [9.779, 0.637, 7.581], [4.436, 1.848, 12.423], [9.446, 6.502, 12.394], [2.232, 6.563, 5.576], [0.218, 2.203, 10.191], [5.397, 5.646, 9.815], [9.318, 9.18, 11.978], [8.404, 3.243, 9.797], [10.03, 7.79, 11.563], [7.074, 5.351, 5.146], [8.817, 5.601, 8.717], [9.547, 3.812, 12.106], [9.993, 3.36, 5.908], [1.006, 5.86, 10.081], [1.91, 2.923, 12.428], [3.708, 4.437, 5.621], [0.613, 10.104, 9.494], [3.584, 1.677, 6.229], [0.925, 5.161, 13.488], [7.146, 3.866, 5.814], [3.633, 3.199, 10.376], [2.63, 8.03, 9.501], [8.488, 10.126, 9.641], [2.051, 7.01, 10.648], [5.812, 2.971, 5.584], [4.287, 2.005, 19.76], [0.742, 6.703, 23.801], [7.746, 6.703, 23.794], [4.245, 0.084, 22.324], [5.995, 2.749, 23.424], [7.745, 0.086, 22.325], [5.995, 4.219, 22.031], [9.497, 6.748, 21.838], [9.494, 2.748, 23.431], [3.456, 3.76, 14.471], [3.499, 0.188, 18.631], [0.331, 3.105, 19.925], [9.233, 0.333, 16.355], [5.996, 6.747, 21.838], [9.496, 4.22, 22.04], [1.234, 2.696, 17.325], [4.126, 6.305, 14.756], [4.0, 4.686, 20.205], [5.74, 8.279, 20.202], [7.746, 5.334, 22.321], [7.741, 3.896, 23.851], [0.948, 5.519, 20.104], [0.745, 5.336, 22.327], [2.647, 3.077, 20.089], [6.07, 3.49, 17.993], [7.727, 5.499, 19.89], [6.411, 5.546, 18.26], [9.55, 1.532, 19.71], [2.569, 0.474, 13.831], [7.317, 0.285, 15.827], [2.492, 1.5, 21.842], [2.494, 9.472, 22.04], [6.272, 2.268, 16.225], [5.741, 8.107, 15.726], [10.433, 0.286, 14.782], [0.743, 0.086, 22.327], [5.997, 1.496, 21.841], [6.351, 9.423, 17.074], [2.491, 6.75, 21.843], [10.123, 4.307, 17.436], [4.245, 5.335, 22.322], [8.354, 9.577, 17.817], [4.247, 6.701, 23.797], [2.114, 7.092, 17.505], [9.494, 9.471, 22.035], [4.246, 3.894, 23.849], [9.05, 4.915, 14.513], [5.996, 9.468, 22.034], [6.311, 2.049, 19.577], [7.809, 5.47, 16.936], [2.395, 4.046, 18.261], [0.744, 1.454, 23.802], [1.976, 1.538, 18.934], [9.638, 4.739, 19.419], [2.495, 2.748, 23.427], [8.287, 2.631, 16.032], [7.743, 9.145, 23.852], [0.742, 9.146, 23.852], [8.24, 3.055, 19.467], [6.448, 7.752, 18.374], [2.854, 6.01, 19.146], [2.494, 7.999, 23.428], [4.246, 9.143, 23.851], [0.745, 3.896, 23.854], [4.482, 6.093, 17.529], [7.745, 1.454, 23.801], [2.346, 0.906, 16.616], [4.244, 1.452, 23.796], [2.495, 4.221, 22.038], [9.494, 1.499, 21.844], [5.995, 7.997, 23.424], [9.494, 7.998, 23.424], [4.829, 4.801, 14.181], [1.807, 3.732, 13.967], [4.024, 7.504, 16.214], [1.017, 3.057, 15.366], [4.593, 9.988, 20.183], [5.834, 0.883, 17.927], [6.011, 3.952, 15.121], [9.022, 8.895, 19.366], [7.782, 8.511, 20.469], [4.404, 9.681, 10.52], [4.312, 0.656, 13.692], [10.112, 7.602, 18.79], [10.225, 10.129, 19.776], [3.305, 6.284, 11.352], [4.951, 1.216, 15.18], [4.318, 9.236, 17.416], [7.682, 0.663, 20.148], [4.161, 7.234, 19.896], [8.731, 1.309, 11.659], [1.031, 8.399, 18.03], [10.05, 1.55, 17.687], [1.681, 10.252, 15.31], [0.347, 9.352, 16.714], [2.112, 9.324, 19.004], [8.853, 4.304, 16.127]]}, "structure_after_r2SCAN": {"cell_angstrom": [10.5, 10.5, 29.0], "elements": "Si Si Si Si O Si O O O O O O O O Si O Si O O O O Si Si O Si O Si Si O Si O Si O O Si O O Si Si O Si O O O Si O Si O O O O O O O O Si O O O Si O O O O O O Si O O O Si O O O O Hf Hf Hf O O Hf O Hf O Hf O O Hf O O Hf Hf O O Hf Hf O O Hf Hf O O O O Hf O O Hf O Hf O O Hf O O O O O O O Hf O O O O Hf Hf O O O O O Hf Hf O O O O O O O O Hf Hf Ge Ge Ta O O O O Ge O O Ge O O O O O O O O Ge O Ta O O Ge", "tags": "1011010101001010100110011001000000101001000111001101111100101101010111101222222221111221111221211111112211122121212122121112112122111222121222221111111111111111111111111", "positions_angstrom": [[5.409, 9.197, 11.677], [0.029, 0.477, 6.137], [3.114, 2.276, 11.54], [1.284, 1.074, 9.745], [0.359, 4.674, 5.498], [9.348, 2.646, 10.965], [9.82, 3.483, 7.52], [6.834, 9.926, 11.63], [0.684, 6.24, 7.707], [2.583, 8.683, 15.157], [0.181, 1.954, 5.485], [3.672, 9.9, 7.789], [9.767, 7.643, 9.907], [10.15, 7.222, 5.508], [4.771, 2.756, 9.282], [7.643, 7.976, 5.586], [10.268, 6.324, 9.046], [6.54, 6.491, 7.385], [8.519, 3.264, 5.217], [2.404, 0.971, 10.892], [1.149, 7.869, 11.716], [5.299, 6.483, 8.396], [2.772, 0.63, 7.187], [5.299, 5.035, 12.427], [8.331, 10.297, 11.234], [7.267, 3.893, 7.439], [9.726, 9.904, 8.658], [4.909, 6.144, 11.307], [4.418, 3.445, 7.888], [9.18, 8.419, 6.013], [9.658, 9.838, 5.337], [4.358, 3.107, 6.318], [4.987, 6.878, 5.306], [2.139, 1.494, 8.416], [9.834, 5.121, 13.029], [1.559, 10.446, 6.345], [4.798, 9.62, 13.124], [0.732, 6.16, 6.077], [6.57, 6.749, 5.796], [5.195, 8.042, 8.808], [3.713, 6.039, 5.969], [9.44, 8.628, 7.632], [3.912, 6.239, 7.573], [5.838, 1.702, 9.483], [3.922, 8.971, 9.126], [5.58, 7.578, 11.649], [8.556, 4.02, 8.394], [9.779, 0.637, 7.581], [4.452, 1.906, 12.379], [9.423, 6.526, 12.321], [2.232, 6.563, 5.576], [0.202, 2.185, 10.187], [5.409, 5.64, 9.799], [9.322, 9.203, 11.957], [8.4, 3.25, 9.794], [10.029, 7.817, 11.526], [7.074, 5.351, 5.146], [8.817, 5.601, 8.717], [9.567, 3.82, 12.077], [9.993, 3.36, 5.908], [0.987, 5.87, 10.082], [1.934, 3.024, 12.327], [3.708, 4.437, 5.621], [0.612, 10.104, 9.498], [3.584, 1.677, 6.229], [0.903, 5.222, 13.446], [7.146, 3.866, 5.814], [3.664, 3.242, 10.338], [2.617, 8.04, 9.488], [8.485, 10.142, 9.634], [2.04, 7.019, 10.632], [5.812, 2.971, 5.584], [4.221, 2.034, 19.542], [0.706, 6.803, 23.586], [7.709, 6.803, 23.579], [4.209, 0.184, 22.108], [5.958, 2.849, 23.209], [7.708, 0.186, 22.11], [5.958, 4.319, 21.816], [9.46, 6.848, 21.623], [9.457, 2.848, 23.216], [3.394, 3.803, 14.465], [3.414, 0.22, 18.432], [0.29, 3.18, 19.702], [9.162, 0.402, 16.117], [5.959, 6.847, 21.623], [9.459, 4.32, 21.825], [1.177, 2.722, 17.168], [4.021, 6.357, 14.558], [3.97, 4.735, 19.992], [5.702, 8.348, 19.995], [7.709, 5.434, 22.106], [7.704, 3.996, 23.636], [0.916, 5.585, 19.881], [0.709, 5.436, 22.112], [2.606, 3.14, 19.893], [5.993, 3.555, 17.846], [7.657, 5.562, 19.744], [6.328, 5.616, 18.119], [9.504, 1.612, 19.49], [2.532, 0.565, 13.689], [7.252, 0.326, 15.588], [2.455, 1.6, 21.626], [2.457, 9.572, 21.825], [6.219, 2.331, 16.09], [5.689, 8.121, 15.528], [10.371, 0.325, 14.558], [0.706, 0.186, 22.112], [5.96, 1.596, 21.626], [6.295, 9.474, 16.836], [2.454, 6.85, 21.628], [10.111, 4.35, 17.266], [4.208, 5.435, 22.107], [8.293, 9.648, 17.594], [4.21, 6.801, 23.582], [2.056, 7.149, 17.274], [9.457, 9.571, 21.82], [4.209, 3.994, 23.634], [8.994, 4.987, 14.418], [5.959, 9.568, 21.819], [6.253, 2.105, 19.39], [7.796, 5.476, 16.879], [2.372, 4.084, 18.057], [0.708, 1.554, 23.587], [1.898, 1.573, 18.776], [9.575, 4.817, 19.228], [2.458, 2.848, 23.212], [8.232, 2.67, 15.892], [7.707, 9.245, 23.636], [0.705, 9.246, 23.637], [8.201, 3.131, 19.236], [6.401, 7.806, 18.163], [2.822, 6.048, 18.892], [2.457, 8.099, 23.213], [4.209, 9.243, 23.636], [0.708, 3.996, 23.639], [4.41, 6.134, 17.309], [7.708, 1.554, 23.585], [2.283, 0.925, 16.464], [4.207, 1.552, 23.581], [2.458, 4.321, 21.823], [9.458, 1.599, 21.629], [5.958, 8.097, 23.209], [9.457, 8.098, 23.209], [4.757, 4.83, 14.091], [1.768, 3.769, 13.88], [3.953, 7.565, 16.005], [0.926, 3.027, 15.204], [4.534, 10.031, 19.972], [5.85, 0.937, 17.753], [5.963, 4.026, 15.028], [8.966, 8.969, 19.14], [7.738, 8.592, 20.257], [4.407, 9.696, 10.499], [4.28, 0.696, 13.618], [10.039, 7.65, 18.57], [10.166, 10.199, 19.55], [3.295, 6.285, 11.319], [4.854, 1.25, 15.134], [4.267, 9.31, 17.188], [7.646, 0.738, 19.962], [4.176, 7.233, 19.664], [8.705, 1.323, 11.662], [0.96, 8.438, 17.819], [9.996, 1.582, 17.478], [1.609, 10.306, 15.128], [0.284, 9.408, 16.516], [2.063, 9.334, 18.805], [8.815, 4.337, 16.007]]}, "run_times": ["melt and quench of 2 cells with the learned potential PET-MAD, 64 runs (169 atoms): 2,138 to 6,758 s each on 4 vCPUs (AMD EPYC, Intel Xeon).", "r²SCAN relaxation, 127 runs (169 atoms): 109 to 902 s each on 16 vCPUs (AMD EPYC, Intel Xeon).", "HSE06 single point, 4 runs (169 atoms): 449 to 876 s each on 16 vCPUs (AMD EPYC, Intel Xeon)."]}